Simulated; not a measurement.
{"formula": "C13H11ClF3NO2", "space_group": "P-1", "property": "spin–orbit splittings at the band edges", "method": {"name": "r²SCAN with spin–orbit coupling", "program": "dft", "known_error": "In our tests on 11 semiconductors with no atom heavier than tellurium, r²SCAN's split-off energies were typically 5% under the measured ones (in Carrier and Wei, arXiv:cond-mat/0403409), while its gaps are usually too narrow, and its spin splittings have had only one test against measurement (Sakano et al., arXiv:1205.3005)."}, "notes": ["The bands, and so the gap, were made self-consistent with spin–orbit coupling, with no atom moved.", "The crystal has an inversion, which with time reversal keeps every level twofold, so no band's spins are split.", "Coordinates of k are in the reciprocal axes of the conventional cell.", "The remaining notes are on the crystal's structure and ground state.", "In a crystal of molecules, the gap in r²SCAN+rVV10 was typically 35 to 45% narrower than by G₀W₀ in our tests."], "values": {"r²SCAN_gap_without_the_coupling_eV": 3.42, "r²SCAN_gap_with_the_coupling_eV": 3.42, "valence_top_at": "near k = (−0.42, 0.17, 0.08)", "conduction_bottom_at": "zone-boundary point k = (0.5, 0.5, 0.5)", "valence_spin_splitting_meV": 0, "valence_spin_splitting_coefficient_α_eV_Å": 0, "conduction_spin_splitting_meV": 0, "conduction_spin_splitting_coefficient_α_eV_Å": 0}, "structure": {"cell": {"a": 8.114, "b": 9.148, "c": 9.295, "alpha": 63.65, "beta": 79.99, "gamma": 89.07}, "sites": [["C", "2i", 0.0502, 0.273, 0.2139], ["C", "2i", 0.1016, 0.6296, 0.8112], ["C", "2i", 0.2016, 0.804, 0.0636], ["C", "2i", 0.2059, 0.0955, 0.8537], ["C", "2i", 0.2168, 0.6782, 0.359], ["C", "2i", 0.2194, 0.9292, 0.8948], ["C", "2i", 0.2243, 0.2123, 0.6925], ["C", "2i", 0.2491, 0.8161, 0.1891], ["C", "2i", 0.2464, 0.885, 0.7663], ["C", "2i", 0.262, 0.1666, 0.5671], ["C", "2i", 0.2724, 1.0023, 0.6044], ["C", "2i", 0.4093, 0.6513, 0.8088], ["C", "2i", 0.4319, 0.4812, 0.8299], ["H", "2i", 0.0323, 0.1721, 0.337], ["H", "2i", 0.075, 0.2196, 0.129], ["H", "2i", 0.1576, 0.353, 0.1952], ["H", "2i", 0.1426, 0.6858, 0.093], ["H", "2i", 0.1778, 0.1331, 0.9498], ["H", "2i", 0.2078, 0.3389, 0.6656], ["H", "2i", 0.2811, 0.2572, 0.4406], ["H", "2i", 0.2999, 0.9645, 0.508], ["H", "2i", 0.3557, 0.3909, 0.9426], ["H", "2i", 0.3954, 0.4659, 0.7298], ["H", "2i", 0.4359, 0.5393, 0.168], ["O", "2i", 0.0976, 0.4863, 0.84], ["O", "2i", 0.4731, 0.2601, 0.2036], ["N", "2i", 0.25, 0.715, 0.7999], ["Cl", "2i", 0.3495, 0.9832, 0.1834], ["F", "2i", 0.1134, 0.7198, 0.4633], ["F", "2i", 0.1468, 0.543, 0.366], ["F", "2i", 0.3589, 0.6363, 0.4209]], "relaxed_in": "r²SCAN+rVV10", "starting_structure": "a measured one from the Crystallography Open Database"}, "ground_state": {"method": "r²SCAN+rVV10", "program": "dft", "energy_above_hull_meV_per_atom": 291, "magnetic_order": "none"}, "notes_on_the_results": {"notes": ["Without the coupling, neither edge is a threefold level that lies clear of the other bands, so no split-off energy is given.", "The remaining notes are on the crystal's structure and ground state.", "Its volume ends 9% smaller than in the measured structure from which it began. The calculation leaves out thermal and zero-point expansion."]}, "run_times": {"this_property": ["r²SCAN single point, 2 runs (62 atoms): 13 s (18 k-points) and 40 s (64 k-points) on 16 vCPUs (Intel Xeon).", "r²SCAN single point with band energies, 2 runs (62 atoms, 18 k-points): 18 s (bands at 76 k-points) and 37 s (bands at 67 k-points) on 16 vCPUs.", "r²SCAN+SOC single point with band energies (62 atoms, 18 k-points, with a search for the band edges over many further k-points): 19 s on 16 vCPUs (AMD EPYC).", "Together these used 34 vCPU-minutes."]}}